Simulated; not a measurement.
{"formula": "C15H16N4O2", "space_group": "Cc", "property": "band gap", "method": {"name": "HSE06, without phonons or spin–orbit coupling, but for the values that name the coupling", "program": "dft", "known_error": "In our tests on crystals of molecules or rare-gas atoms, HSE06's gap was 2 to 4.6 eV narrower than our G₀W₀'s and 3.8 narrower than one measured band gap, though 0.3 above one edge of absorption."}, "notes": ["Coordinates of k are in the reciprocal axes of the conventional cell."], "structure": {"cell": {"a": 16.092, "b": 9.723, "c": 9.62, "beta": 110.99}, "sites": [["C", "4a", 0, 0.0317, 0], ["C", "4a", 0.0183, 0.0978, 0.8863], ["C", "4a", 0.1087, 0.4284, 0.307], ["C", "4a", 0.1109, 0.3008, 0.3737], ["C", "4a", 0.1418, 0.4397, 0.1924], ["C", "4a", 0.1752, 0.323, 0.1479], ["C", "4a", 0.1762, 0.2006, 0.2233], ["C", "4a", 0.2174, 0.0747, 0.1851], ["C", "4a", 0.2731, 0.1568, 0.7675], ["C", "4a", 0.3742, 0.1409, 0.8157], ["C", "4a", 0.3729, 0.3219, 0.447], ["C", "4a", 0.4174, 0.0742, 0.9684], ["C", "4a", 0.4261, 0.4266, 0.5316], ["C", "4a", 0.4609, 0.299, 0.3075], ["C", "4a", 0.4793, 0.2282, 0.1827], ["H", "4a", 0.0425, 0.0505, 0.5629], ["H", "4a", 0.0753, 0.0701, 0.8578], ["H", "4a", 0.0818, 0.5176, 0.3438], ["H", "4a", 0.0855, 0.7128, 0.9635], ["H", "4a", 0.1414, 0.4612, 0.6406], ["H", "4a", 0.2018, 0.6752, 0.5592], ["H", "4a", 0.2137, 0.0144, 0.8721], ["H", "4a", 0.2456, 0.8078, 0.1521], ["H", "4a", 0.2558, 0.7679, 0.3368], ["H", "4a", 0.3147, 0.7134, 0.969], ["H", "4a", 0.3541, 0.1486, 0.1133], ["H", "4a", 0.3895, 0.0771, 0.7344], ["H", "4a", 0.386, 0.0253, 0.4691], ["H", "4a", 0.4037, 0.2424, 0.8151], ["H", "4a", 0.4096, 0.4738, 0.6205], ["H", "4a", 0.4877, 0.0554, 0.9902], ["O", "4a", 0.0528, 0.2607, 0.6697], ["O", "4a", 0.2392, 0.072, 0.0736], ["N", "4a", 0.145, 0.1889, 0.3341], ["N", "4a", 0.229, 0.0297, 0.7794], ["N", "4a", 0.3889, 0.2594, 0.3359], ["N", "4a", 0.4111, 0.1555, 0.0904]], "relaxed_in": "r²SCAN+rVV10", "starting_structure": "a measured one from the Crystallography Open Database"}, "values": {"band_gap_eV": 4.58, "gap_type": "indirect, but nearly direct", "valence_top_at": "zone-boundary point k = (0.5, 0.5, 0)", "conduction_bottom_at": "zone-boundary point k = (1, 0, 0)", "least_direct_gap_eV": 4.61, "least_direct_gap_at": "zone-boundary point k = (0.5, 0.5, 0)", "band_gap_with_spin_orbit_eV": 4.58}, "ground_state": {"method": "r²SCAN+rVV10", "program": "dft", "energy_above_hull_meV_per_atom": 177, "band_gap_eV": 3.47, "magnetic_order": "none"}, "notes_on_the_results": {"notes": ["Spin–orbit coupling doesn't change the gap in r²SCAN on this structure, and so is taken not to change HSE06's.", "The remaining notes are on the crystal's structure and ground state.", "Its volume ends 8% smaller than in the measured structure from which it began. The calculation leaves out thermal and zero-point expansion."]}, "run_times": {"this_property": ["HSE06 single point with band energies (74 atoms, 8 k-points, bands at 4 k-points): 94 s on 16 vCPUs (Intel Xeon).", "r²SCAN single point, 2 runs (74 atoms): 20 s (18 k-points) and 36 s (60 k-points) on 16 vCPUs (Intel Xeon).", "r²SCAN single point with band energies, 2 runs (74 atoms, 18 k-points): 31 s (bands at 20 k-points) and 35 s (bands at 46 k-points) on 16 vCPUs (Intel Xeon).", "r²SCAN+SOC single point with band energies (74 atoms, 18 k-points, with a search for the band edges over many further k-points): 4.0 min on 16 vCPUs (Intel Xeon).", "Together these used 2.0 vCPU-hours.", "Of these, the runs added for a study of the band edges with spin–orbit coupling (methods run: r²SCAN, r²SCAN+SOC) used 97 vCPU-minutes.", "A calculation may also rest on runs that weren't added for it."]}}